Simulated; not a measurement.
{"material": "monolayer ZrS₂ on Td-MoTe₂", "family": "contacts to monolayer semiconductors", "design": {"channel": "ZrS2", "contact": "Td-MoTe2", "face": null}, "system": "monolayer ZrS₂ on Td-MoTe₂", "channel": "ZrS₂", "contact": "Td-MoTe₂", "contact_structure": "Td, of 1T′ sheets", "contact_face": "(001)", "method": "One unstrained sheet on a slab of the contact, relaxed in r²SCAN+rVV10 by our DFT code, with 0.1 eV of Gaussian smearing, from a structure that the learned potential PET-MAD had chosen and relaxed. The free sheet's HSE06 band edges, with spin–orbit shifts from r²SCAN in VASP, are placed by the electrostatic potential at the sheet's innermost atoms. The values are the cells' weighted mean.", "check_against_measurements": {"summary": "Against published spectra of 18 monolayers on clean conductors (such as those of Bruix et al.), hole barriers were 0.20 eV off (root mean square, and 0.64 at worst), and the change from one channel to another 0.13 eV off, while three monolayer transistors' electron barriers (Xing et al. and Liu et al.) were 0.16 to 0.63 eV under the calculated ones. The change from one contact to another is much less sure: in those spectra it was 0.23 eV off, no better than predicting no change (0.20), and in devices, mostly of thicker flakes that were calculated as one sheet, it was 0.34 eV off against 0.42, a gain that rests on one laboratory's series, with only 5 of 14 large calculated changes measured at half their size or more. One more measured contact gave no result, as its relaxation didn't settle. A later comparison, with one spectrum each of MoSSe, WSSe, PtTe₂, phosphorene, arsenene and PbI₂ (such as that of Sakano et al.), was worse: their hole barriers were 0.38 eV off (0.73 for phosphorene), and a change of channel 0.41 eV, against 0.73 for predicting none. Beyond those, only the dichalcogenides of Mo and W, PtSe₂, InSe and GaSe were compared. The other properties, the metallic compounds and most of the other contacts weren't.", "properties": {"electron barrier": {"bar": "missed, with an error of 0.23 eV in a change of contact in spectra, against 0.20 for predicting no change, though it met the bar in devices and, over all the spectra, for a change of channel", "least_change_taken_as_resolved": "0.45 eV"}, "hole barrier": {"bar": "missed, with an error of 0.23 eV in a change of contact in spectra, against 0.20 for predicting no change, though it met the bar in devices and, over all the spectra, for a change of channel", "least_change_taken_as_resolved": "0.45 eV"}}, "failed": {"a barrier's change between two contacts, against spectra": "an error in a change of 0.23 eV, against a bar of 0.40 and 0.20 for predicting no change, though it beat that against devices"}}, "limits": "This is an ideal, clean and static contact to an undoped sheet, unlike a metal that is evaporated straight onto one. The free sheet's edges are moved rigidly, which leaves out the contact's screening of the gap and the mixing of their states. Barriers read from transistors can be far lower. Only pure Fe, Co and Ni have spin, and no charge density wave is looked for, though a contact's free top layer can relax into one. The sheet can shift one thin slab's work function by up to about 0.3 eV.", "definitions": "The electron barrier is the sheet's conduction edge less the Fermi level, and the hole barrier the Fermi level less its valence edge. The spacing is between the two facing planes of atoms. The work of separation parts the two without letting either relax.", "free_sheet": {"structure": "1T", "lattice_A": [3.678, 3.678], "ionisation_energy_eV": 7.059, "electron_affinity_eV": 5.073}, "values": {"electron_barrier_eV": 0.268, "hole_barrier_eV": 1.718, "work_function_of_slab_underside_eV": 4.78, "vacuum_level_change_on_adding_sheet_eV": 0.544, "rigid_work_of_separation_J_per_m2": 0.252, "spacing_between_outer_planes_A": 3.323}, "cells": [{"contact_thickness": "2 layers", "contact_strains": [0.034, -0.0249], "area_A2": 222.61, "weight": 1, "values": {"electron_barrier_eV": 0.268, "hole_barrier_eV": 1.718, "work_function_of_slab_underside_eV": 4.78, "vacuum_level_change_on_adding_sheet_eV": 0.544, "rigid_work_of_separation_J_per_m2": 0.252, "spacing_between_outer_planes_A": 3.323}, "largest_force_eV_per_A": 0.076, "structure_from_learned_potential": {"cell_A": [[-1.839, 9.556, 0.0], [-22.069, -6.371, 0.0], [0.0, 0.0, 31.503]], "symbols": ["Zr", "S", "S", "Zr", "S", "S", "Zr", "S", "S", "Zr", "S", "S", "Zr", "S", "S", "Zr", "S", "S", "Zr", "S", "S", "Zr", "S", "S", "Zr", "S", "S", "Zr", "S", "S", "Zr", "S", "S", "Zr", "S", "S", "Zr", "S", "S", "Zr", "S", "S", "Zr", "S", "S", "Zr", "S", "S", "Zr", "S", "S", "Zr", "S", "S", "Zr", "S", "S", "Te", "Te", "Te", "Te", "Te", "Te", "Te", "Te", "Te", "Te", "Te", "Te", "Te", "Te", "Te", "Te", "Te", "Te", "Te", "Te", "Mo", "Mo", "Mo", "Mo", "Mo", "Mo", "Mo", "Mo", "Mo", "Mo", "Mo", "Mo", "Mo", "Mo", "Mo", "Mo", "Mo", "Mo", "Mo", "Mo", "Te", "Te", "Te", "Te", "Te", "Te", "Te", "Te", "Te", "Te", "Te", "Te", "Te", "Te", "Te", "Te", "Te", "Te", "Te", "Te", "Te", "Te", "Te", "Te", "Te", "Te", "Te", "Te", "Te", "Te", "Te", "Te", "Te", "Te", "Te", "Te", "Te", "Te", "Te", "Te", "Mo", "Mo", "Mo", "Mo", "Mo", "Mo", "Mo", "Mo", "Mo", "Mo", "Mo", "Mo", "Mo", "Mo", "Mo", "Mo", "Mo", "Mo", "Mo", "Mo", "Te", "Te", "Te", "Te", "Te", "Te", "Te", "Te", "Te", "Te", "Te", "Te", "Te", "Te", "Te", "Te", "Te", "Te", "Te", "Te"], "positions_A": [[-43.687, 0.023, 22.948], [-43.729, 2.141, 24.39], [-41.8, 1.084, 21.58], [-45.523, 3.208, 22.912], [-45.556, 5.328, 24.354], [-43.625, 4.272, 21.536], [-40.002, 0.019, 23.061], [-40.027, 2.149, 24.492], [-38.158, 1.101, 21.626], [-41.839, 3.208, 23.037], [-41.875, 5.341, 24.454], [-39.99, 4.28, 21.592], [-43.683, 6.398, 22.979], [-43.726, 8.508, 24.424], [-41.815, 7.474, 21.568], [-36.333, 0.039, 23.089], [-36.314, 2.172, 24.501], [-34.524, 1.098, 21.576], [-38.177, 3.215, 23.084], [-38.176, 5.349, 24.503], [-36.362, 4.281, 21.627], [-40.009, 6.395, 23.057], [-40.018, 8.522, 24.5], [-38.165, 7.48, 21.648], [-34.497, 3.219, 23.034], [-34.459, 5.356, 24.457], [-32.697, 4.292, 21.53], [-36.332, 6.405, 23.078], [-36.302, 8.546, 24.487], [-34.535, 7.466, 21.553], [-30.823, 3.234, 22.947], [-30.784, 5.366, 24.357], [-29.003, 4.281, 21.433], [-32.667, 6.416, 22.97], [-32.625, 8.546, 24.389], [-30.861, 7.47, 21.463], [-34.505, 9.595, 23.005], [-34.464, 11.734, 24.424], [-32.704, 10.667, 21.52], [-27.144, 3.22, 22.864], [-27.138, 5.347, 24.295], [-25.284, 4.275, 21.435], [-28.983, 6.407, 22.876], [-28.961, 8.535, 24.304], [-27.135, 7.464, 21.411], [-30.822, 9.595, 22.912], [-30.791, 11.728, 24.332], [-29.004, 10.643, 21.412], [-23.452, 3.21, 22.897], [-23.486, 5.333, 24.331], [-21.584, 4.274, 21.478], [-25.295, 6.404, 22.875], [-25.32, 8.526, 24.303], [-23.424, 7.467, 21.449], [-27.142, 9.593, 22.852], [-27.15, 11.705, 24.294], [-25.271, 10.654, 21.424], [0.279, 0.212, 18.268], [-2.488, 2.418, 18.247], [-5.21, 4.653, 18.271], [-8.903, -0.497, 18.28], [-7.98, 6.816, 18.232], [-11.6, 1.803, 18.325], [-15.38, -3.265, 18.334], [-14.486, 3.944, 18.203], [-18.125, -1.021, 18.296], [-20.91, 1.173, 18.265], [-2.024, 6.106, 17.702], [-4.771, 8.322, 17.682], [-5.696, 0.977, 17.665], [-11.237, 5.429, 17.677], [-8.42, 3.194, 17.735], [-12.15, -1.876, 17.75], [-17.694, 2.631, 17.726], [-14.86, 0.352, 17.746], [-18.593, -4.694, 17.739], [-21.332, -2.484, 17.668], [-22.684, 1.784, 16.308], [-1.494, 0.798, 16.311], [-4.287, 3.039, 16.31], [-7.95, -2.092, 16.316], [-6.989, 5.203, 16.301], [-10.722, 0.157, 16.359], [-16.34, 4.717, 16.338], [-13.351, 2.304, 16.335], [-17.147, -2.667, 16.362], [-19.894, -0.431, 16.334], [-20.888, -4.808, 16.104], [-1.609, 3.805, 16.104], [-4.347, 6.014, 16.097], [-8.048, 0.902, 16.119], [-5.259, -1.347, 16.096], [-10.721, 3.103, 16.124], [-14.458, -1.944, 16.139], [-13.625, 5.404, 16.128], [-17.197, 0.309, 16.153], [-20.032, 2.582, 16.129], [-2.943, 8.048, 14.747], [-3.853, 0.705, 14.781], [-6.616, 2.905, 14.751], [-10.313, -2.162, 14.806], [-9.356, 5.149, 14.771], [-13.028, 0.056, 14.764], [-18.61, 4.593, 14.762], [-15.774, 2.356, 14.864], [-19.479, -2.75, 14.798], [-22.24, -0.539, 14.778], [-21.79, 3.142, 14.143], [-0.624, 2.186, 14.163], [-3.39, 4.394, 14.148], [-7.069, -0.719, 14.17], [-6.145, 6.606, 14.143], [-9.831, 1.48, 14.16], [-13.537, -3.563, 14.161], [-12.571, 3.774, 14.216], [-16.254, -1.305, 14.197], [-18.993, 0.962, 14.209], [-1.526, 6.963, 11.109], [-2.446, -0.363, 11.109], [-5.204, 1.867, 11.109], [-10.722, 6.326, 11.109], [-7.963, 4.097, 11.109], [-11.641, -1.0, 11.109], [-17.158, 3.46, 11.109], [-14.4, 1.23, 11.109], [-18.078, -3.867, 11.109], [-20.836, -1.637, 11.109], [-21.314, -5.325, 10.504], [-2.004, 3.275, 10.504], [-4.763, 5.505, 10.504], [-8.441, 0.409, 10.504], [-7.521, 7.735, 10.504], [-11.199, 2.638, 10.504], [-14.877, -2.458, 10.504], [-13.958, 4.868, 10.504], [-17.636, -0.228, 10.504], [-20.395, 2.001, 10.504], [-2.529, 8.6, 9.154], [-3.449, 1.273, 9.154], [-6.207, 3.503, 9.154], [-9.886, -1.593, 9.154], [-8.966, 5.733, 9.154], [-12.644, 0.636, 9.154], [-16.322, -4.46, 9.154], [-15.403, 2.866, 9.154], [-19.081, -2.23, 9.154], [-21.839, -0.001, 9.154], [-2.473, 5.651, 8.95], [-5.232, 7.881, 8.95], [-6.151, 0.555, 8.95], [-11.668, 5.014, 8.95], [-8.91, 2.784, 8.95], [-12.588, -2.312, 8.95], [-18.105, 2.147, 8.95], [-15.347, -0.082, 8.95], [-19.025, -5.179, 8.95], [-21.783, -2.949, 8.95], [-22.308, 2.376, 7.568], [-1.158, 1.421, 7.568], [-3.917, 3.651, 7.568], [-7.595, -1.446, 7.568], [-6.676, 5.88, 7.568], [-10.354, 0.784, 7.568], [-15.871, 5.243, 7.568], [-13.112, 3.014, 7.568], [-16.79, -2.083, 7.568], [-19.549, 0.147, 7.568], [-3.482, 7.28, 7.0], [-4.401, -0.046, 7.0], [-7.16, 2.184, 7.0], [-10.838, -2.913, 7.0], [-9.918, 4.413, 7.0], [-13.596, -0.683, 7.0], [-19.114, 3.776, 7.0], [-16.355, 1.547, 7.0], [-20.033, -3.55, 7.0], [-22.792, -1.32, 7.0]]}, "structure_after_dft": {"cell_A": [[-1.839, 9.556, 0.0], [-22.069, -6.371, 0.0], [0.0, 0.0, 31.503]], "symbols": ["Zr", "S", "S", "Zr", "S", "S", "Zr", "S", "S", "Zr", "S", "S", "Zr", "S", "S", "Zr", "S", "S", "Zr", "S", "S", "Zr", "S", "S", "Zr", "S", "S", "Zr", "S", "S", "Zr", "S", "S", "Zr", "S", "S", "Zr", "S", "S", "Zr", "S", "S", "Zr", "S", "S", "Zr", "S", "S", "Zr", "S", "S", "Zr", "S", "S", "Zr", "S", "S", "Te", "Te", "Te", "Te", "Te", "Te", "Te", "Te", "Te", "Te", "Te", "Te", "Te", "Te", "Te", "Te", "Te", "Te", "Te", "Te", "Mo", "Mo", "Mo", "Mo", "Mo", "Mo", "Mo", "Mo", "Mo", "Mo", "Mo", "Mo", "Mo", "Mo", "Mo", "Mo", "Mo", "Mo", "Mo", "Mo", "Te", "Te", "Te", "Te", "Te", "Te", "Te", "Te", "Te", "Te", "Te", "Te", "Te", "Te", "Te", "Te", "Te", "Te", "Te", "Te", "Te", "Te", "Te", "Te", "Te", "Te", "Te", "Te", "Te", "Te", "Te", "Te", "Te", "Te", "Te", "Te", "Te", "Te", "Te", "Te", "Mo", "Mo", "Mo", "Mo", "Mo", "Mo", "Mo", "Mo", "Mo", "Mo", "Mo", "Mo", "Mo", "Mo", "Mo", "Mo", "Mo", "Mo", "Mo", "Mo", "Te", "Te", "Te", "Te", "Te", "Te", "Te", "Te", "Te", "Te", "Te", "Te", "Te", "Te", "Te", "Te", "Te", "Te", "Te", "Te"], "positions_A": [[-43.686, 0.024, 22.928], [-43.732, 2.138, 24.384], [-41.799, 1.088, 21.57], [-45.526, 3.209, 22.896], [-45.56, 5.326, 24.345], [-43.626, 4.274, 21.524], [-40.006, 0.021, 23.056], [-40.031, 2.149, 24.493], [-38.156, 1.102, 21.624], [-41.843, 3.212, 23.027], [-41.884, 5.338, 24.457], [-39.991, 4.284, 21.596], [-43.685, 6.398, 22.956], [-43.73, 8.505, 24.42], [-41.81, 7.472, 21.568], [-36.334, 0.041, 23.089], [-36.318, 2.17, 24.512], [-34.526, 1.101, 21.586], [-38.174, 3.216, 23.078], [-38.181, 5.342, 24.516], [-36.357, 4.288, 21.634], [-40.011, 6.394, 23.06], [-40.026, 8.523, 24.508], [-38.164, 7.477, 21.661], [-34.495, 3.222, 23.038], [-34.454, 5.357, 24.47], [-32.7, 4.288, 21.535], [-36.331, 6.409, 23.092], [-36.303, 8.55, 24.503], [-34.543, 7.467, 21.562], [-30.822, 3.236, 22.944], [-30.782, 5.369, 24.358], [-29.012, 4.279, 21.425], [-32.665, 6.419, 22.962], [-32.621, 8.544, 24.395], [-30.865, 7.473, 21.458], [-34.502, 9.598, 23.004], [-34.462, 11.734, 24.436], [-32.711, 10.665, 21.522], [-27.143, 3.226, 22.841], [-27.136, 5.346, 24.286], [-25.289, 4.276, 21.416], [-28.981, 6.41, 22.858], [-28.955, 8.533, 24.297], [-27.14, 7.461, 21.394], [-30.818, 9.598, 22.906], [-30.787, 11.728, 24.331], [-29.009, 10.645, 21.4], [-23.454, 3.212, 22.88], [-23.49, 5.33, 24.321], [-21.582, 4.278, 21.467], [-25.296, 6.408, 22.854], [-25.326, 8.526, 24.292], [-23.426, 7.467, 21.437], [-27.142, 9.596, 22.819], [-27.15, 11.703, 24.281], [-25.269, 10.653, 21.407], [0.231, 0.201, 18.18], [-2.53, 2.425, 18.174], [-5.27, 4.664, 18.18], [-8.947, -0.452, 18.214], [-8.021, 6.868, 18.165], [-11.7, 1.807, 18.207], [-15.41, -3.3, 18.222], [-14.49, 4.014, 18.199], [-18.171, -1.048, 18.197], [-20.949, 1.16, 18.184], [-2.065, 6.135, 17.595], [-4.816, 8.365, 17.587], [-5.735, 1.028, 17.59], [-11.253, 5.499, 17.628], [-8.488, 3.264, 17.617], [-12.176, -1.836, 17.641], [-17.705, 2.636, 17.635], [-14.934, 0.403, 17.638], [-18.618, -4.69, 17.62], [-21.375, -2.465, 17.594], [-22.701, 1.794, 16.234], [-1.537, 0.831, 16.236], [-4.306, 3.063, 16.239], [-7.987, -2.032, 16.259], [-7.043, 5.268, 16.23], [-10.73, 0.186, 16.279], [-16.269, 4.664, 16.275], [-13.492, 2.421, 16.272], [-17.174, -2.664, 16.273], [-19.942, -0.428, 16.252], [-20.913, -4.814, 16.03], [-1.607, 3.783, 16.026], [-4.368, 6.016, 16.019], [-8.049, 0.914, 16.049], [-5.276, -1.328, 16.02], [-10.802, 3.15, 16.049], [-14.482, -1.946, 16.068], [-13.558, 5.369, 16.057], [-17.241, 0.294, 16.053], [-20.002, 2.518, 16.045], [-2.934, 8.046, 14.696], [-3.851, 0.713, 14.709], [-6.616, 2.929, 14.704], [-10.295, -2.156, 14.734], [-9.375, 5.174, 14.724], [-13.046, 0.076, 14.744], [-18.564, 4.55, 14.733], [-15.805, 2.318, 14.738], [-19.477, -2.776, 14.724], [-22.243, -0.555, 14.708], [-21.769, 3.149, 14.09], [-0.623, 2.188, 14.084], [-3.388, 4.411, 14.084], [-7.076, -0.688, 14.1], [-6.151, 6.634, 14.073], [-9.835, 1.539, 14.112], [-13.504, -3.544, 14.123], [-12.589, 3.772, 14.11], [-16.257, -1.311, 14.12], [-19.014, 0.923, 14.104], [-1.526, 6.963, 11.182], [-2.446, -0.363, 11.182], [-5.204, 1.867, 11.182], [-10.722, 6.326, 11.182], [-7.963, 4.097, 11.182], [-11.641, -1.0, 11.182], [-17.158, 3.46, 11.182], [-14.4, 1.23, 11.182], [-18.078, -3.867, 11.182], [-20.836, -1.637, 11.182], [-21.314, -5.325, 10.565], [-2.004, 3.275, 10.565], [-4.763, 5.505, 10.565], [-8.441, 0.409, 10.565], [-7.521, 7.735, 10.565], [-11.199, 2.638, 10.565], [-14.877, -2.458, 10.565], [-13.958, 4.868, 10.565], [-17.636, -0.228, 10.565], [-20.395, 2.001, 10.565], [-2.529, 8.6, 9.24], [-3.449, 1.273, 9.24], [-6.207, 3.503, 9.24], [-9.886, -1.593, 9.24], [-8.966, 5.733, 9.24], [-12.644, 0.636, 9.24], [-16.322, -4.46, 9.24], [-15.403, 2.866, 9.24], [-19.081, -2.23, 9.24], [-21.839, -0.001, 9.24], [-2.473, 5.651, 9.024], [-5.232, 7.881, 9.024], [-6.151, 0.555, 9.024], [-11.668, 5.014, 9.024], [-8.91, 2.784, 9.024], [-12.588, -2.312, 9.024], [-18.105, 2.147, 9.024], [-15.347, -0.082, 9.024], [-19.025, -5.179, 9.024], [-21.783, -2.949, 9.024], [-22.308, 2.376, 7.671], [-1.158, 1.421, 7.671], [-3.917, 3.651, 7.671], [-7.595, -1.446, 7.671], [-6.676, 5.88, 7.671], [-10.354, 0.784, 7.671], [-15.871, 5.243, 7.671], [-13.112, 3.014, 7.671], [-16.79, -2.083, 7.671], [-19.549, 0.147, 7.671], [-3.482, 7.28, 7.085], [-4.401, -0.046, 7.085], [-7.16, 2.184, 7.085], [-10.838, -2.913, 7.085], [-9.918, 4.413, 7.085], [-13.596, -0.683, 7.085], [-19.114, 3.776, 7.085], [-16.355, 1.547, 7.085], [-20.033, -3.55, 7.085], [-22.792, -1.32, 7.085]]}}], "notes_on_the_results": {"notes": ["in the slab's own method the sheet's conduction edge lies at +0.08 eV from the Fermi level, so with 0.1 eV of smearing electrons enter that band and hold the Fermi level there; the electron barrier uses HSE06's edge with its spin–orbit shift, which lies at +0.19 eV from that one"]}, "run_times": ["starting structure from the learned potential PET-MAD (177 atoms): 59 s on 16 vCPUs (Intel Xeon).", "r²SCAN+rVV10 relaxation in our DFT code (177 atoms): 5,597 s on 60 vCPUs (AMD EPYC).", "r²SCAN+rVV10 single point in our DFT code (177 atoms): 259 s on 60 vCPUs (AMD EPYC).", "r²SCAN+rVV10 single points on the whole and its two parts in our DFT code (177 atoms): 403 s on 60 vCPUs (AMD EPYC)."]}